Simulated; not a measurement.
{"formula": "Ca3F7", "space_group": "C2/m", "property": "effective masses", "method": {"name": "r²SCAN without spin–orbit coupling or phonons, as the bare bands' conductivity masses, averaged over each edge's carriers at 300 K", "program": "The DFT code and BoltzTraP2 26.3.1"}, "notes": ["A carrier's mass is the harmonic mean over directions.", "The distance to the next band is the least at one k-point, among the states within 0.1 eV of the edge.", "A density-of-states mass is that of one band with both spins which would hold as many carriers.", "The moments are held in their order, which a real crystal may have lost at 300 K. Another order, even of nearly the same energy, can halve or double a heavy mass.", "Values are capped at 50 mₑ. A heavier mass is only rough, and the interpolation's noise can make it far too light.", "Coordinates of k are in the reciprocal axes of the conventional cell.", "The remaining notes are on the crystal's structure and ground state.", "Where the moments lie on non-metals, the gap in r²SCAN can be far narrower than a hybrid functional's.", "r²SCAN can choose the wrong magnetic order, or give one to a crystal that really has none."], "caution": "Some of these results are doubtful; see the notes after them.", "structure": {"cell": {"a": 6.686, "b": 3.834, "c": 9.963, "beta": 94.35}, "sites": [["Ca", "2a", 0, 0, 0], ["Ca", "4i", 0.3668, 0, 0.3184], ["F", "2c", 0, 0, 0.5], ["F", "4i", 0.0279, 0, 0.234], ["F", "4i", 0.2883, 0, 0.6073], ["F", "4i", 0.3423, 0, 0.081]], "relaxed_in": "r²SCAN", "starting_structure": "a calculated one from the Alexandria database"}, "values": {"electron_mass_mₑ": "over 50", "electron_masses_by_direction_mₑ": {"normal to the bc plane": "over 50", "along b": "over 50", "along c": "over 50"}, "electron_density_of_states_mass_mₑ": 21, "effective_density_of_conduction_states_at_300_K_per_cm3": 2.4e+21, "conduction_bottom_at": "near k = (0.35, 0, 0.1)", "distance_to_the_next_conduction_band_of_its_spin_eV": "over 5", "distance_to_the_conduction_bottom_of_the_other_spin_eV": "over 5", "hole_mass_mₑ": 4.7, "hole_masses_by_direction_mₑ": {"at 17° from [101]": 3.2, "along b": 4.0, "at 5° from [10−1]": 14}, "hole_density_of_states_mass_mₑ": 10, "effective_density_of_valence_states_at_300_K_per_cm3": 8.1e+20, "valence_top_at": "near k = (0.28, 0.53, 0)", "distance_to_the_next_valence_band_of_its_spin_eV": 0.01, "distance_to_the_valence_top_of_the_other_spin_eV": 0.01}, "ground_state": {"method": "r²SCAN", "program": "dft", "energy_above_hull_meV_per_atom": 70, "magnetic_order": "ferromagnetic", "kind_of_order_is_decided_in_this_method": false}, "notes_on_the_results": {"notes": ["Electrons, whose edge lies at a point near k = (0.35, 0, 0.1): 74 mₑ normal to the bc plane, 100 along b and 930 along c, with a harmonic mean of 120. Their density-of-states mass, that of one band with both spins which would hold as many carriers as all their valleys do, is 20.7 mₑ. At the edge's own wavevector, the next band of its spin lies 7.33 eV higher. Among the states within 0.1 eV of the edge, that vertical distance falls to about 6.71 eV. The other spin's edge lies about 6.71 eV higher.", "HSE06 puts the valence top near k = (1, 0.33, 0), so the holes' masses may differ from these.", "The gap of these bands, 1.65 eV, is well under HSE06's, 3.15, so their edges may be other states than the real ones, or have other shapes.", "The remaining notes are on the crystal's structure and ground state.", "The magnetic order is undecided, since the lowest states are too close to rank with confidence."], "on_the_method": {"known_error": "We have no test on magnets or on bands as narrow as its electrons' and holes', whose masses depend strongly on the functional, and whose real carriers often hop as small polarons."}}, "run_times": {"this_property": ["r²SCAN single point with band energies, 6 runs (10 atoms, 384 k-points, spin-polarised): from 9 s (bands at 1 k-point) to 28 s (bands at 320 k-points) on 16 vCPUs (AMD EPYC), summing to 96 s.", "BoltzTraP2, band interpolation and Boltzmann transport (10 atoms, 13 bands, 648 irreducible k-points): 22 s on 4 vCPUs (AMD EPYC).", "Together these used 27 vCPU-minutes."]}}